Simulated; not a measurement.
{"formula": "Hf4CO", "space_group": "I4_1md", "property": "Bader charges", "method": {"name": "r²SCAN, with Bader's analysis of the density", "program": "our DFT code", "known_error": "In our tests on over 100 crystals, our DFT code's and VASP's mean charges of an element differed by 0.01 e in the median, and by about 0.3 e at most, in perchlorates, where our DFT code's match a calculation with all the electrons."}, "notes": ["Sites are numbered by element in the order of the structure's list, and are given only where an element's atoms differ by 0.05 e or more.", "A Bader charge is not an oxidation state: in a salt it's usually smaller, and in an alloy it also counts how the atoms share the space.", "Our own script averages the atoms' charges, and gives any maximum of the density on a bond between two like atoms of a non-metal or metalloid to those atoms.", "Electrons between the atoms, as in an electride, count as an atom's unless the density has a maximum there.", "The values leave out spin–orbit coupling."], "values": {"mean_charges_e": {"Hf": 0.99, "C": -2.42, "O": -1.53}, "charges_of_unlike_sites_e": {"Hf1": 0.83, "Hf2": 1.14}, "mean_basin_volumes_Å3": {"Hf": 17.5, "C": 14.3, "O": 10.1}}, "structure": {"cell": {"a": 7.588, "c": 6.565}, "sites": [["Hf", "8b", 0, 0.2053, 0], ["Hf", "8b", 0, 0.2055, 0.4991], ["C", "4a", 0, 0, 0.2452], ["O", "4a", 0, 0, 0.7541]], "relaxed_in": "r²SCAN", "starting_structure": "a calculated one from the Alexandria database"}, "ground_state": {"method": "r²SCAN", "program": "our DFT code", "energy_above_hull_meV_per_atom": 69, "magnetic_order": "none"}, "run_times": {"this_property": ["Our DFT code, r²SCAN single point with Bader charges (12 atoms, 8×8×8 k-mesh): 61 s on 4 vCPUs (AMD EPYC)."]}}